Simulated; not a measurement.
{"formula": "AgPdInO4", "space_group": "Imma", "property": "band gap", "method": {"name": "HSE06, without phonons or spin–orbit coupling, but for the values that name the coupling", "program": "dft", "known_error": "We have no test on such crystals, and in our tests on nine compounds of Pd, Pt or Ir without moments, none an oxide, fluoride or chloride, HSE06 missed the measured gap by 0.3 eV on average, either way."}, "notes": ["HSE06's band edges were sought on its k-mesh, at points where the ground state's bands lie at or near their edges, and where its own levels pointed to a narrower gap. So a place that symmetry doesn't fix is usually taken from those bands, and is only rough.", "Coordinates of k are in the reciprocal axes of the conventional cell."], "structure": {"cell": {"a": 6.193, "b": 6.57, "c": 9.075}, "sites": [["Ag", "4e", 0, 0.25, 0.6389], ["Pd", "4c", 0.25, 0.25, 0.25], ["In", "4a", 0, 0, 0], ["O", "8h", 0, 0.0499, 0.242], ["O", "8i", 0.2257, 0.25, 0.027]], "relaxed_in": "r²SCAN", "starting_structure": "a calculated one from the Alexandria database"}, "values": {"band_gap_eV": 1.33, "gap_type": "indirect", "valence_top_at": "near k = (0, 0, 0.41)", "conduction_bottom_at": "zone-boundary point k = (0, 0, 1)", "least_direct_gap_eV": 1.54, "least_direct_gap_at": "zone-boundary point k = (0, 0, 1)", "band_gap_with_spin_orbit_eV": 1.34}, "ground_state": {"method": "r²SCAN", "program": "dft", "energy_above_hull_meV_per_atom": 74, "band_gap_eV": 0.37, "magnetic_order": "none"}, "notes_on_the_results": {"notes": ["The gap with spin–orbit coupling is HSE06's, plus the 0.01 eV that the coupling adds to the gap in r²SCAN on this structure."]}, "run_times": {"this_property": ["HSE06 single point with band energies (14 atoms, 75 k-points, bands at 8 k-points): 38 s on 16 vCPUs (AMD EPYC).", "r²SCAN+SOC single point with band energies (14 atoms, 75 k-points, with a search for the band edges over many further k-points): 21 s on 16 vCPUs (AMD EPYC).", "Together these used 16 vCPU-minutes.", "Of these, the runs added for a study of the band edges with spin–orbit coupling (methods run: r²SCAN+SOC) used 5.6 vCPU-minutes.", "A calculation may also rest on runs that weren't added for it."]}}